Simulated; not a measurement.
{"formula": "YbSe2", "space_group": "P4/nmm", "property": "phonon-limited electrical resistivity", "method": {"name": "An attempt at harmonic phonons and their coupling to each spin's electrons by linear response in PBEsol, without spin–orbit coupling", "program": "dft", "known_error": "It leaves out magnons and disorder of the spins, and in our tests it gave 0.24 to 0.79 times the measured resistivities of seven magnets that are ordered at 300 K, and Fe's current a polarisation of 21%, against 77% measured in a film (arXiv:2412.20531), but no crystal in those tests has f electrons among its bands."}, "notes": ["It's in PBEsol since we don't run r²SCAN's linear response on magnets.", "The remaining notes are on the crystal's structure and ground state.", "r²SCAN binds trivalent Yb too weakly, by about 0.6 eV for each Yb atom beyond its usual error, and divalent YbCl₂ by 0.4, in our tests against measurement. It also puts Yb's filled 4f levels too high, which narrows the gap of a compound of divalent Yb or closes it.", "r²SCAN can give a metal moments that are too large, or that the real one lacks, and can choose the wrong order."], "caution": "The crystal's structure or ground state is in some doubt; see the notes after the results.", "structure": {"origin_choice": 2, "cell": {"a": 3.977, "c": 8.625}, "sites": [["Yb", "2c", 0.25, 0.25, 0.2897], ["Se", "2a", 0.75, 0.25, 0], ["Se", "2c", 0.25, 0.25, 0.6331]], "relaxed_in": "r²SCAN", "starting_structure": "a calculated one from the Materials Project"}, "values": {"resistivity_300K_microohm_cm": null}, "ground_state": {"method": "r²SCAN", "program": "dft", "energy_above_hull_meV_per_atom": 40, "magnetic_order": "ferromagnetic", "kind_of_order_is_decided_in_this_method": false}, "notes_on_the_results": {"notes": ["No value is given. PBEsol loses its moments, so the response would be of another state than the ground state's. Either state may be the real one. PBEsol treats the f electrons of Yb as ordinary band electrons, which is wrong where they are nearly localised. Semilocal functionals put Yb's filled 4f levels too high, which makes metals of some of its compounds that are really insulators, and this may be one.", "The remaining notes are on the crystal's structure and ground state.", "Learned potentials relaxed some other structures of this formula and put them higher, and DFT didn't calculate them, so one may still be lower.", "A distortion to a lower symmetry strains the crystal by up to 0.4%, which is averaged out in the structure that is given.", "With an open 4f shell on Yb, the crystal may really have a gap: in our tests r²SCAN left none in NaYbS₂, to which HSE06 gave 2.2 eV.", "Spin–orbit coupling takes the ground state's density of states at the Fermi level from 1.48 to 2.84 per eV per atom. So large a change may come from a sharp peak, and is then unreliable.", "Spin–orbit coupling takes the ground state's largest spin moment from 0.53 to 0.34 μB."]}, "run_times": {"this_property": ["PBEsol single point, 2 runs (6 atoms, spin-polarised): 4 s (64 k-points) and 10 s (648 k-points) on 4 vCPUs (AMD EPYC).", "PBEsol relaxation (6 atoms, 294 k-points, spin-polarised, 7 steps): 6 s on 16 vCPUs (AMD EPYC).", "PBEsol relaxation (6 atoms, 648 k-points, 5 steps): 10 s on 4 vCPUs (AMD EPYC).", "Together these used 3.2 vCPU-minutes."]}}